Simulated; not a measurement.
{"formula": "ZrCo5P2", "space_group": "Immm", "property": "altermagnetism and spin splitting", "method": {"name": "r²SCAN", "program": "dft", "known_error": "Its classing of a given order agreed with a second analysis for all 137 antiferromagnets in our tests, so it is as sure as the calculated order and structure."}, "notes": ["The remaining notes are on the crystal's structure and ground state.", "r²SCAN puts the magnetic metals Cr, Fe and Co too low in energy beside many of their compounds, so one that has been made can seem unstable, most of all where that element is among its competing phases.", "r²SCAN can give a metal moments that are too large, or that the real one lacks, and can choose the wrong order."], "values": {"is_altermagnet": false, "largest_spin_moment_within_a_sphere_μB": 0.7}, "structure": {"cell": {"a": 3.488, "b": 6.292, "c": 8.56}, "sites": [["Zr", "2a", 0, 0, 0], ["Co", "2d", 0.5, 0, 0.5], ["Co", "8l", 0, 0.1933, 0.3533], ["P", "4j", 0.5, 0, 0.2508]], "relaxed_in": "r²SCAN", "starting_structure": "a calculated one from the Alexandria database"}, "ground_state": {"method": "r²SCAN", "program": "dft", "energy_above_hull_meV_per_atom": 146, "magnetic_order": "antiferromagnetic"}, "notes_on_the_results": {"notes": ["In the calculated order, spins are parallel out to 3.49 Å, and opposed in all of the Co1–Co1 pairs at 5.59 Å and in none at 6.29 Å. That leaves out the Co atoms with smaller moments. An element's sites are numbered as they come in the structure. The real crystal's pattern can be another.", "It isn't an altermagnet, since a translation takes one spin's atoms to the other's, which makes the two spins' bands the same at every k-point. None of the orders that were searched is one."]}}